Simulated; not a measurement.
{"formula": "K2PdTeS", "space_group": "Imm2", "property": "refractive index and optical absorption", "method": {"name": "r²SCAN+rVV10 by independent particles, moved to HSE06's gap, without excitons, local fields, phonons or spin–orbit coupling", "program": "dft", "known_error": "In our tests on 54 crystals with direct gaps over 1.2 eV, it missed the refractive index measured below the gap by 3% on average, while Abbe numbers were about a quarter too high, and absorption near the edge was often only half the measured."}, "notes": ["If p, d or f levels of Te form a band edge, spin–orbit coupling mixes them, which can brighten a weak or forbidden transition, though not one that parity forbids, and can shrink the spread between polarisations.", "The onsets share the error of HSE06's gap. In our tests on nine compounds of Pd, Pt or Ir without moments, none an oxide, fluoride or chloride, HSE06 missed the measured gap by 0.3 eV on average, either way.", "Coordinates of k are in the reciprocal axes of the conventional cell.", "The remaining notes are on the crystal's structure and ground state.", "Without spin–orbit coupling, a narrow gap in r²SCAN+rVV10 of a compound of Sb, Te, Hg or Tl can be too wide as well as too narrow.", "With spin–orbit coupling a gap in r²SCAN+rVV10 is usually too narrow, so it needn't be nearer the real one than the gap without."], "caution": "Some of these results are doubtful; see the notes after them.", "structure": {"cell": {"a": 3.777, "b": 9.834, "c": 7.502}, "sites": [["K", "4d", 0, 0.1911, 0], ["Pd", "2a", 0, 0, 0.4488], ["Te", "2b", 0, 0.5, 0.1899], ["S", "2b", 0, 0.5, 0.7464]], "relaxed_in": "r²SCAN+rVV10", "starting_structure": "a calculated one from the Open Quantum Materials Database"}, "values": {"refractive_index_at_long_wavelengths": 2.47, "electronic_permittivity": 6.1, "refractive_index_at_589_nm": 2.92, "refractive_index_at_589_nm_by_polarisation": {"along a": 3.58, "along b": 2.1, "along c": 2.87}, "birefringence_at_long_wavelengths": 0.845, "birefringence_at_589_nm": 1.483, "abbe_number": null, "onset_of_direct_absorption_at_1_per_μm_eV": 2.4, "onset_above_band_gap_eV": 0.86, "onset_of_direct_absorption_at_10_per_μm_eV": 2.53, "direct_absorption_at_589_nm_per_μm": 0, "efficiency_of_an_ideal_solar_cell_0.5_μm_thick_by_direct_absorption_percent": 8.5}, "ground_state": {"method": "r²SCAN+rVV10", "program": "dft", "energy_above_hull_meV_per_atom": 36, "magnetic_order": "none"}, "notes_on_the_results": {"notes": ["Every transition is moved up by 0.77 eV, which makes the least direct gap 2.31 eV, as in HSE06. The band gap in HSE06 is 1.54 eV, and without phonons nothing is absorbed between the two.", "The transition across r²SCAN+rVV10's least direct gap, at a point near k = (0.25, 0.01, 0.52), is weak: its Kane energy 2|p|²/m is 0.01 eV, as a mean over polarisations (0.00 along a, 0.04 along b and 0.00 along c). The first transition at that point whose mean Kane energy is 1 eV or more lies 0.89 eV higher.", "Some polarisation reaches 1 per μm at 2.35 eV, and at 2.55 eV all of them do, a spread of 0.20 eV. By axis, it is first reached at 2.46 eV along a, 2.35 eV along b and 2.38 eV along c.", "Up to 9 eV, the mean ε₂, smoothed by 0.1 eV, has peaks of 9.9 at 2.7 eV, 6.6 at 3.4 eV, 6.1 at 3.9 eV and 5.5 at 5.1 eV.", "The mean index rises by 1.2594 from 656 to 486 nm, for an Abbe number of 1.5, which doesn't count, since the crystal absorbs at or near those wavelengths.", "Sunlight (AM1.5G) offers 27.8 mA/cm² above the band gap of 1.54 eV, of which a film 500 nm thick on a mirror, with no reflection at its front, absorbs 7.6 by direct transitions. With only the radiative loss of a perfect absorber with that gap, a film's efficiency would be 8.5%. With so indirect a gap a real film also absorbs with a phonon's help, as silicon does, and could be far more efficient.", "Spin–orbit coupling, which is left out, narrows the least direct gap by 0.13 eV, and may move the onsets by as much."]}, "run_times": {"this_property": ["HSE06 single point with band energies (5 atoms, 135 k-points, bands at 10 k-points): 41 s on 16 vCPUs (Intel Xeon).", "r²SCAN+rVV10 single point with independent-particle optics (5 atoms, 135 k-points, 60 bands, k·p interpolation between the k-points): 59 s on 4 vCPUs (Intel Xeon).", "r²SCAN+rVV10 single point with independent-particle optics (5 atoms, 135 k-points, 1 k-point for the optics, 15 empty bands): 23 s on 4 vCPUs (Intel Xeon).", "Together these used 16 vCPU-minutes."]}}